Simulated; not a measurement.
{"film": "amorphous InGaZnO₄ (cooled at 3 K/ps)", "defect": "an oxygen vacancy", "method": "Plane-wave PAW DFT in VASP 6.6.1, with the potentials In_d, Ga_d_GW, Zn, O and H, at 450 eV, in a periodic amorphous cell of about 72 metal atoms, made self-consistent at the one k-point (¼, ¼, ¼). Each run begins with a rough one in PBEsol, which in a charged cell gives a BRMIX warning, as it starts from neutral atoms. Every run is a single point at a structure that r²SCAN relaxed in our DFT code, in a cell that a learned potential had quenched. A defect's structure is a minimum from a search about one site. It needn't be the lowest there, nor its charge the stable one. The cell has one defect for about 100 O, and a uniform background cancels any charge. Its O are matched to the perfect film's by the least movement, which also names any vacant site, and a distance from the defect is from the nearest of that site and its H. r²SCAN and LAK are meta-GGAs, and HSE06 is a screened hybrid. A shift is a core electron's binding energy, as XPS sees it, less its element's mean in the perfect cell. An initial-state shift has no hole, and is that of the depth of r²SCAN's 1s level, for the metals too. A shift with the hole comes from the cost in total energy of taking an electron from one atom's O 1s, In 3d, Ga 2p or Zn 2p shell and out of the cell, while the valence electrons relax, without spin, and the atoms and the other core electrons are held. That cost less the 1s level's depth is set against its mean over eight O, or two atoms of that metal, drawn at random from the perfect cell, and the difference is added to the initial-state shift. A defect's cell is aligned with the perfect one on the levels of the half of the atoms that lie furthest from the defect. The atoms described are any hydroxyl's O, the nearest metal to any H on metal and, where electrons are trapped, the nearby metal or pair of metals whose spheres gain most s electrons in r²SCAN. Beside an H, those must also match the metals that hold the electrons in our DFT code. If that leaves no O or no metal, the most changed one is added, which is that within 4 Å whose 1s level the defect moves most, up or down. In, Ga and Zn count as bonded to O within 2.65, 2.35 and 2.5 Å, and to H within 2.45, 2.2 and 2.25, and H to O within 1.3.", "film's_making": "The film is modelled by 8 cubic, periodic and stoichiometric cells of 168 atoms, with no surface and no hydrogen of their own. A learned potential cooled each from a melt, at 3 K/ps from 1,900 to 700 K, at no pressure. r²SCAN relaxed the cells to zero pressure, though a cube keeps a shear stress of about 1 GPa, and aged them: it put a vacancy (neutral, and +2) or a proton at each O, or a hydride beside each metal atom, relaxed, undid that and relaxed again, and kept any form that was over 0.04 eV lower with no O–O or metal–metal bond. A wider search can still find lower ones. A sputtered or ALD film isn't made so, and its structure may differ.", "known_errors": "An initial-state shift can have the wrong sign beside a defect: in our first 450 or so defects, r²SCAN's hole added 0.4 to 1.0 eV at a hydroxyl, and took 0.3 to 1.0 eV from a metal with trapped electrons, 0.2 ± 0.1 from a hydride's metal and 0.1 ± 0.2 from an O beside a vacancy. Beside a charged defect that was alone, with no free carriers, the shifts would be roughly 0.2 eV higher for each positive charge and lower for each negative one, which can be 100% of them, and that isn't added. The few drawn atoms leave the zero of the shifts with a hole unsure by about 0.04 eV, or 8% of a shift of 0.5 eV. In five defects' cells, a cutoff of 600 eV or four k-points moved r²SCAN's shifts by at most 0.01 eV, or 2% of their mean size. Between gases, such shifts were within about 5% of those of PySCF with all electrons, though each metal had only two or three gases. No larger cell was tried, and no second code has repeated a film.", "lab_check": "Against hydroxyls' measured O 1s shifts in eight crystalline hydroxides and oxyhydroxides, r²SCAN's were 14% (0.16 eV) off on average, mostly too small, which passes our bar of 25%. LAK's and HSE06's were 12% off. In amorphous InGaZnO₄, ZnGa₂O₄ and ZnAl₂O₄, seven separations of O 1s from a metal's line, less the same in that metal's own oxide, were 92% (0.23 eV) off in r²SCAN, which misses that bar, though the sources themselves scatter by 0.1 to 0.3 eV. The shifts of metal–metal bonds in GaSe and InSe had the right sign and were 33% too small, but are too few for a test. No shift at a vacancy or a hydride was checked.", "series": "XPS shifts: oxygen vacancies in amorphous InGaZnO₄ (cooled at 3 K/ps)", "cell": {"name": "cell 3, site 115", "atoms_with_no_defect": "In24 Ga24 Zn24 O96", "side_Å": 12.85, "film's_density_g/cm³": 5.88}, "charge": "0", "metals_about_the_vacant_site_in_the_perfect_film": "InGa2", "atoms_within_4_Å_of_the_defect_or_described_below,_by_their_numbers_in_this_cell,_xyz_in_Å": "the vacant site: 0.00 0.00 0.00; Ga 47: 0.73 1.31 -0.76; In 2: -1.71 -0.09 -0.75; Ga 30: -0.41 -1.29 1.95; O 133: 0.50 -2.28 0.63; O 120: -1.99 -0.29 1.67; O 110: 2.49 0.84 -1.08; O 144: 1.26 -0.83 2.58; O 130: -0.05 1.82 -2.40; O 115: 0.79 3.02 -0.01; O 161: -2.44 -2.03 -0.43; In 21: 2.54 -1.15 -1.82; O 155: 0.01 2.14 2.67; O 139: 1.02 -0.93 -3.15; Ga 38: 2.33 -2.14 1.35; Ga 34: -0.57 3.22 1.23; O 154: -2.30 2.56 1.01; O 121: -1.96 -0.24 -3.04; Ga 29: -0.24 0.33 -3.61; Ga 28: -2.65 1.33 2.32; O 163: 3.49 -1.49 0.00", "atoms": [{"line": "O 1s of atom 130", "is": "the most changed O within 4 Å", "neighbours_(and_how_many_O_each_metal_has)": "Ga at 1.88 Å (4 O), Ga at 1.89 Å (3 O), Ga at 1.92 Å (4 O)", "from_the_defect_Å": 3.01, "in_the_perfect_film": "Ga at 1.90 Å (4 O), Ga at 1.90 Å (4 O), Ga at 1.98 Å (4 O)", "moved_from_there_Å": 0.48, "initial-state_shift_in_r²SCAN_eV": 0.04, "of_which_the_change_from_the_perfect_film_eV": -0.47, "shift_with_the_hole_eV": {"r²SCAN": 0.07, "LAK": 0.06, "HSE06": 0.06}}, {"line": "In 3d of atom 2", "is": "a metal with a share of the trapped electrons", "neighbours": "O at 2.09, 2.31, 2.35 and 2.45 Å; nearest metal Ga at 2.82 Å", "from_the_defect_Å": 1.87, "in_the_perfect_film": "O at 2.08, 2.12, 2.18, 2.23 and 2.39 Å; nearest metal Ga at 3.08 Å", "moved_from_there_Å": 0.26, "s_electrons_gained_in_r²SCAN": 0.15, "initial-state_shift_in_r²SCAN_eV": 0.6, "of_which_the_change_from_the_perfect_film_eV": 0.05, "shift_with_the_hole_eV": {"r²SCAN": 0.0, "LAK": 0.06, "HSE06": -0.02}}, {"line": "Ga 2p of atom 47", "is": "a metal with a share of the trapped electrons", "neighbours": "O at 1.84, 1.87 and 1.89 Å; nearest metal In at 2.82 Å", "from_the_defect_Å": 1.68, "in_the_perfect_film": "O at 1.82, 1.84, 1.86 and 1.90 Å; nearest metal Ga at 3.10 Å", "moved_from_there_Å": 0.26, "s_electrons_gained_in_r²SCAN": 0.07, "initial-state_shift_in_r²SCAN_eV": 0.18, "of_which_the_change_from_the_perfect_film_eV": 0.04, "shift_with_the_hole_eV": {"r²SCAN": -0.41, "LAK": -0.43, "HSE06": -0.39}}], "other_atoms_within_4_Å": {"columns": "the atom (and its neighbours), its distance from the defect in Å, its initial-state shift in r²SCAN, and the change in that from the perfect film, in eV", "rows": ["Ga 30 (4 O, was 5 O) 2.38 0.76 0.36", "O 133 (InGa2, was InGa2Zn) 2.42 0.30 0.15", "O 120 (In2Ga2) 2.61 0.78 0.36", "O 110 (InGaZn, was InGaZn2) 2.84 -0.09 -0.15", "O 144 (InGa2) 2.99 0.44 0.42", "O 115 (InGa2) 3.12 0.14 -0.16", "O 161 (In2Zn) 3.20 -0.46 0.11", "In 21 (5 O) 3.33 0.13 -0.15", "O 155 (In2Ga) 3.42 -0.31 0.00", "O 139 (In2Ga) 3.44 0.04 -0.07", "Ga 38 (5 O) 3.44 0.15 0.17", "Ga 34 (4 O) 3.50 -0.19 -0.07", "O 154 (InGa2) 3.58 -0.01 -0.07", "O 121 (In2GaZn) 3.63 0.52 -0.17", "Ga 29 (4 O) 3.63 0.20 -0.21", "Ga 28 (4 O) 3.76 0.03 0.06", "O 163 (InGaZn2, was InGaZn) 3.80 0.03 0.05"]}, "initial-state_shifts_in_r²SCAN_of_the_cell's_95_O": {"mean_change_from_the_perfect_film_of_the_12_within_4_Å_eV": 0.0, "greatest_eV": {"here": 1.0, "at_the_same_sites_in_the_perfect_film": 1.07}, "number_over_+0.8_eV": {"here": 2, "at_the_same_sites_in_the_perfect_film": 1}}, "mean_seconds_for_one_hole_on_16_vCPUs,_with_the_last_two_starting_from_r²SCAN's_orbitals": {"the start in PBEsol": 255, "r²SCAN": 433, "LAK": 554, "HSE06": 3042}, "run_times": ["r²SCAN ground state, with core levels and field gradients, in VASP, 2 runs (167 to 168 atoms): 585 to 847 s each on 16 vCPUs (AMD EPYC, Intel Xeon).", "single points with a core hole in r²SCAN, then LAK, then HSE06, in VASP, 3 runs (167 atoms): 3,132 to 5,419 s each on 16 vCPUs (AMD EPYC, Intel Xeon).", "LAK ground state, with core levels and field gradients, in VASP (167 atoms): 1,020 s on 16 vCPUs (AMD EPYC).", "HSE06 ground state, with core levels and field gradients, in VASP (167 atoms): 2,902 s on 16 vCPUs (Intel Xeon)."]}